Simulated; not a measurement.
{"material": "amorphous InGaZnO₄", "defect": "holes trapped by the film itself, singly and as a closed-shell pair", "method": "These results are calculated by density functional theory, in the hybrid HSE06 unless a key names another functional. The film is modelled by 6 periodic cells, with no surface, which were chosen from 8 for a low energy and a wide gap. First the learned potential PET-MAD-S 1.6 quenched them from the melt at about 60 K/ps, with springs to keep hot anions from pairing. r²SCAN then aged each by keeping whichever of over 100 local disturbances lowered it, and r²SCAN+rVV10 relaxed it to zero stress. Plain r²SCAN then relaxed its atoms once more. Each site is one cell, with the deepest trap that was found in it at each charge. A pair can lie elsewhere than a single carrier, or switch several bonds, so U needn't be one trap's. Our plane-wave PAW DFT code relaxed each charge at fixed volume and spin, first in r²SCAN (500 eV) from distorted starts and from the neighbouring charges' structures, and then in HSE06 (450 eV) from the best of those, at the k-point (¼, ¼, ¼), with Γ too for the band edges. Spin–orbit coupling and zero-point motion are left out. Charged cells have Kumagai and Oba's correction, and vertical levels that of Gake et al., both in our own code, with the film's dielectric constants from perturbation theory in r²SCAN, at Γ in one to three of its cells.", "known_error": "In our tests, mostly on vacancies, H and main-group guests in oxides and nitrides, a site's thermodynamic level in HSE06 moved by 0.05 eV in VASP at the same structures (root mean square), by 0.2 in a cell four times as large, and by 0.2 with 60% more starts, which moved a mean of six sites by 0.1. Most hardly moved, and a few by 1 eV or more. Those starts moved HSE06's vertical levels by 0.4 eV, and formation energies in both HSE06 and r²SCAN by 0.2, apart from two sites in Si₃N₄. Where we compared them, HSE06's gaps of such cells lay from about 1.5 eV under measured ones (SiO₂ and AlN) to about 1 over (Nb₂O₅), so whether a level near an edge is in a real film's gap isn't settled.", "check_against_measurements": "In HSE06, eleven vertical levels in amorphous oxides were 0.9 eV from measured absorption, photoemission and detrapping energies (root mean square), which misses our bar of 0.6, though an absorption also has the attraction that these leave out. The error in a change was 1.2 eV, against 2.1 for predicting none. HSE06's thermodynamic levels in two silicate glasses failed against redox potentials in melts: under 80% of pairs were in order, and changes were worse than predicting none. A melt compensates each charge and these cells don't, and the errors follow the defect's charge, by about 1 eV for each unit.", "definitions": "A level is the Fermi level at which two relaxed charges are equal in energy, whatever barrier lies between them. A vertical level keeps the atoms of its first charge, and has no attraction between electron and hole. Each method's edges are its own highest filled and lowest empty levels of the same cell with nothing added. They can be tail states, and they and the film's own traps can lie on the miscoordinated atoms that a fast quench leaves. U is the level at which a charge gains an electron less that at which it loses one. A carrier counts as spread if under about half of it lies in a sphere of 15 atoms' volume. So small a cell can't hold a shallow, hydrogen-like state. A state with no unpaired electron is spin-restricted. Each method has its own state of each charge, which is the lowest that it found, except that one with a spread carrier has to be 0.7 eV lower to count. Charges that weren't tried can be lower, as the film itself can trap further carriers. A bond is any contact within 0.45 Å of the covalent radii's sum that no third atom bridges at over 80°. An atom's spin or share is that in its Voronoi cell.", "charges_tried": ["+2", "+1", "0"], "site": "2 of 6", "the_host_cells_atoms_by_number_of_bonds_in_r2scan": {"Ga": {"4": 6, "5": 8, "6": 1}, "In": {"5": 10, "6": 5}, "O": {"3": 24, "4": 36}, "Zn": {"4": 9, "5": 6}}, "structure_before_relaxing_made_from_the_r2scan_host": {"lattice_angstrom": [[10.762, 0.066, 0.097], [0.063, 10.805, 0.177], [0.095, 0.18, 10.939]], "positions_angstrom": {"Ga1": [2.59, 1.94, 9.95], "Ga2": [9.46, 5.18, 1.3], "Ga3": [8.39, 5.13, 3.94], "Ga4": [1.26, 4.55, 8.1], "Ga5": [6.29, 9.72, 11.12], "Ga6": [4.01, 0.73, 1.12], "Ga7": [6.74, 2.55, 2.58], "Ga8": [10.68, 6.8, 5.81], "Ga9": [8.2, 8.57, 4.91], "Ga10": [0.87, 7.82, 10.65], "Ga11": [3.27, 10.95, 4.59], "Ga12": [10.82, 9.31, 8.26], "Ga13": [5.03, 8.96, 6.16], "Ga14": [10.84, 10.17, 5.41], "Ga15": [7.65, 3.0, 7.92], "In16": [9.28, 6.02, 9.02], "In17": [0.11, 2.49, 3.29], "In18": [4.53, 4.32, 8.61], "In19": [1.58, 4.73, 0.12], "In20": [3.79, 6.86, 1.08], "In21": [5.02, 1.25, 7.4], "In22": [2.47, 7.81, 7.76], "In23": [6.45, 4.66, 0.59], "In24": [7.12, 6.26, 6.6], "In25": [5.58, 7.35, 9.18], "In26": [9.94, 1.98, 0.24], "In27": [10.5, 1.49, 8.12], "In28": [7.66, 9.73, 8.04], "In29": [9.11, 10.71, 2.88], "In30": [1.54, -0.77, 1.87], "O31": [0.79, 1.58, 9.8], "O32": [6.65, 2.2, 6.33], "O33": [8.01, 4.81, 7.81], "O34": [10.56, 5.55, 7.14], "O35": [3.7, 5.92, 4.23], "O36": [1.93, 3.27, 3.97], "O37": [2.5, 5.78, 7.56], "O38": [8.74, 2.41, 9.47], "O39": [5.19, 3.3, 3.35], "O40": [0.21, 6.23, 1.0], "O41": [3.24, 0.99, 2.78], "O42": [0.17, 4.73, 9.59], "O43": [0.91, 6.65, 4.17], "O44": [9.47, 10.35, 9.03], "O45": [1.7, 10.01, 4.28], "O46": [2.45, 6.85, 10.43], "O47": [6.78, 5.02, 4.88], "O48": [5.78, 6.3, 1.88], "O49": [5.98, 2.78, 8.81], "O50": [10.55, 3.63, 1.44], "O51": [3.52, 1.16, 5.84], "O52": [9.92, 0.97, 4.46], "O53": [4.34, 8.73, 8.19], "O54": [4.11, 3.74, 6.53], "O55": [4.89, 8.53, 10.82], "O56": [5.25, 6.01, 7.52], "O57": [10.02, 9.07, 4.0], "O58": [6.51, 7.97, 5.59], "O59": [0.98, 3.03, 7.03], "O60": [4.65, 9.75, 4.46], "O61": [8.87, 6.41, 2.65], "O62": [7.66, 8.47, 0.38], "O63": [3.41, 2.37, 0.53], "O64": [7.3, 1.08, 3.52], "O65": [8.87, 6.82, 5.34], "O66": [8.54, 0.46, 0.73], "O67": [9.07, 2.29, 6.86], "O68": [7.85, 4.05, 2.41], "O69": [2.81, 10.54, 0.41], "O70": [7.53, 7.61, 8.38], "O71": [5.66, 10.69, 1.51], "O72": [9.84, 4.11, 4.41], "O73": [6.04, 10.35, 6.89], "O74": [6.3, 2.59, 0.79], "O75": [10.92, 0.94, 1.97], "O76": [0.5, 8.24, 6.59], "O77": [1.64, 9.1, 9.21], "O78": [10.29, 7.79, 9.43], "O79": [2.63, 3.78, 9.35], "O80": [3.59, 0.92, 8.82], "O81": [8.37, 5.52, 10.86], "O82": [0.57, 10.71, 7.01], "O83": [2.87, 4.91, 1.76], "O84": [3.44, 7.96, 5.93], "O85": [5.09, 5.59, 10.27], "O86": [6.61, 10.75, 9.64], "O87": [8.71, 9.92, 6.14], "O88": [10.83, 8.96, 1.07], "O89": [7.55, 9.1, 3.23], "O90": [2.63, 8.15, 2.28], "Zn91": [9.31, 9.74, 10.92], "Zn92": [3.38, 3.04, 2.48], "Zn93": [2.5, 2.79, 5.85], "Zn94": [7.36, 7.53, 2.01], "Zn95": [2.01, 5.19, 3.55], "Zn96": [7.1, 1.61, 10.35], "Zn97": [2.75, 7.88, 4.16], "Zn98": [6.07, 10.35, 3.41], "Zn99": [5.56, 3.35, 5.28], "Zn100": [5.35, 5.39, 3.52], "Zn101": [10.04, 3.86, 6.28], "Zn102": [10.63, 7.55, 2.73], "Zn103": [8.13, 1.13, 5.47], "Zn104": [3.49, 9.87, 9.66], "Zn105": [3.84, 5.79, 6.11]}}, "gap_in_hse06_ev": 2.61, "gap_in_r2scan_ev": 1.39, "levels": [{"charges": "+2/+1", "above_valence_edge_in_hse06_ev": 1.28, "below_conduction_edge_in_hse06_ev": 1.33, "above_valence_edge_in_r2scan_ev": 0.0}, {"charges": "+1/0", "above_valence_edge_in_hse06_ev": 0.7, "below_conduction_edge_in_hse06_ev": 1.92, "above_valence_edge_in_r2scan_ev": -0.04}, {"charges": "+2/0", "above_valence_edge_in_hse06_ev": 0.99, "below_conduction_edge_in_hse06_ev": 1.63, "above_valence_edge_in_r2scan_ev": -0.02}], "vertical_levels": [{"from_charge": "+1", "to_charge": "0", "above_valence_edge_in_hse06_ev": 2.32, "below_conduction_edge_in_hse06_ev": 0.3}], "u_by_charge_in_hse06_ev": {"+1": -0.59}, "states_in_hse06": [{"charge": "+2", "unpaired_electrons": 0, "carriers": "bound", "lowest_of_the_charges_tried_at_fermi_levels": "below 0.99 eV", "correction_included_in_hse06_ev": 0.54, "new_bonds_between_anions": ["O53–O73 at 1.44 Å"], "trapped_pairs": [{"what": "two holes, in a new bond", "mainly_on": [{"atom": "O53", "bonds": "O at 1.44, Zn at 2.13, In at 2.22, In at 2.40 Å"}, {"atom": "O73", "bonds": "O at 1.44, Ga at 1.91, In at 2.34, In at 2.48 Å"}]}], "unpaired_electrons_tried_in_either_method": [0], "starts": {"HSE06": 2, "r²SCAN": 11}, "largest_force_ev_per_angstrom": 0.018, "relaxed_positions_of_atoms_that_moved_over_0.15_angstrom": {"Ga1": [2.57, 2.06, 9.85], "Ga5": [6.19, 9.72, 11.01], "Ga13": [5.07, 8.78, 5.67], "Ga14": [10.97, 10.27, 5.34], "Ga15": [7.74, 3.11, 8.19], "O32": [6.34, 1.62, 6.02], "O33": [7.89, 4.92, 8.0], "O37": [2.39, 5.84, 7.39], "O41": [3.45, 1.15, 2.81], "O49": [5.99, 2.76, 8.62], "O51": [3.33, 1.05, 5.95], "O53": [4.5, 8.94, 8.27], "O58": [6.5, 7.79, 5.32], "O60": [4.8, 9.93, 4.32], "O62": [7.54, 8.46, 0.28], "O63": [3.26, 2.41, 0.49], "O64": [7.41, 1.16, 3.36], "O67": [8.86, 2.37, 6.9], "O71": [5.65, 10.8, 1.31], "O73": [5.3, 9.69, 7.33], "O87": [8.25, 9.95, 6.14], "Zn96": [7.2, 1.5, 10.49], "Zn97": [2.61, 7.8, 4.17], "Zn98": [6.18, 10.48, 3.18], "Zn99": [5.61, 3.2, 5.27], "Zn104": [3.35, 9.91, 9.77]}}, {"charge": "+1", "unpaired_electrons": 1, "carriers": "bound", "correction_included_in_hse06_ev": 0.14, "atoms_with_most_spin": [{"atom": "O53", "spin": 0.54, "bonds": "Zn at 1.98, In at 2.12, In at 2.14 Å"}, {"atom": "O73", "spin": 0.42, "bonds": "Ga at 1.85, In at 2.14, In at 2.19 Å"}], "other_minima": [{"uncorrected_energy_over_this_in_hse06_ev": 0.35, "unpaired_electrons": 1}, {"uncorrected_energy_over_this_in_hse06_ev": 0.37, "unpaired_electrons": 1}, {"uncorrected_energy_over_this_in_hse06_ev": 1.55, "unpaired_electrons": 1, "carriers": "some spread over the cell"}], "unpaired_electrons_tried_in_either_method": [1], "starts": {"HSE06": 7, "r²SCAN": 9}, "largest_force_ev_per_angstrom": 0.037, "relaxed_positions_of_atoms_that_moved_over_0.15_angstrom": {"Ga1": [2.56, 2.1, 9.84], "Ga13": [5.1, 8.87, 5.77], "Ga14": [10.97, 10.23, 5.35], "O32": [6.58, 1.94, 6.35], "O33": [7.86, 4.81, 7.92], "O37": [2.33, 5.89, 7.36], "O41": [3.37, 1.12, 2.78], "O53": [4.23, 8.78, 8.42], "O58": [6.51, 7.83, 5.36], "O60": [4.79, 9.89, 4.3], "O71": [5.67, 10.81, 1.35], "O73": [5.61, 9.91, 7.2], "O79": [2.67, 3.89, 9.26], "O84": [3.44, 8.13, 5.89], "O87": [8.38, 9.95, 6.14], "Zn98": [6.18, 10.45, 3.19], "Zn104": [3.28, 9.94, 9.72]}}, {"charge": "0", "unpaired_electrons": 0, "lowest_of_the_charges_tried_at_fermi_levels": "above 0.99 eV", "unpaired_electrons_tried_in_either_method": [0], "starts": {"HSE06": 2, "r²SCAN": 3}, "largest_force_ev_per_angstrom": 0.016}]}